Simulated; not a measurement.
{"formula": "La3Ge2Cl", "space_group": "Immm", "property": "orbital make-up of the electronic states", "method": {"name": "r²SCAN, with Löwdin's projections of the states", "program": "our DFT code", "known_error": "In our tests on 61 crystals, our DFT code and VASP agreed within 0.05 eV on a centre and 1 point on a share nine times in ten, but another choice of orbitals often changes a share by 10 to 60% of itself, and typically moves a centre by 0.1 eV, or by 0.3 for an early metal's d and 0.7 for a metal's p."}, "notes": ["Our DFT code projects the states on free atoms' orbitals, made orthogonal by Löwdin's method, and our own script averages over energy, so counts and shares are approximate.", "A shell's centre is the mean energy of the middle 80% of its filled states, over all its element's atoms, and its marks are the means around their 10% and 90% points. Its count includes its share of the bonds, so a formally empty shell has one too.", "Energies are from the Fermi level, and states are counted down to −12 eV, or −17 for La 5d, Ge 4s, Ge 4p and Cl 3p. A shell may have gaps between its marks, so its centre is a mean and needn't be a level. Weight in a distant band can pull a mark far out, and the centre too.", "Densities of states are of both spins, and are converged to about 5%, except beside narrow peaks and in dips. Those at the Fermi level are averaged over about 0.1 eV, so beside a steep edge they take in its tail.", "The rest of the states lies in shells that aren't named, such as most elements' outer s, or in no orbital, as between the atoms. Most metals' empty p shells aren't projected on, so their neighbours' counts and shares take in part of that weight.", "The d shell of La is wide enough to take in part of the neighbours' states, so its weight in the filled states and at the Fermi level can be too high.", "The f shell of La is empty in the free atom, so its count is mixed in from other states, and its weight in the filled states and at the Fermi level depends much on the projection."], "values": {"filled_shells": {"La 5d": {"electrons_per_atom": 1.9, "centre_eV": -1.85, "lower_mark_eV": -7.0, "upper_mark_eV": -0.5}, "La 4f": {"electrons_per_atom": 0.1, "centre_eV": -1.21, "lower_mark_eV": -5.6, "upper_mark_eV": -0.2}, "Ge 4s": {"electrons_per_atom": 1.4, "centre_eV": -7.31, "lower_mark_eV": -7.7, "upper_mark_eV": -6.8}, "Ge 4p": {"electrons_per_atom": 3.1, "centre_eV": -1.09, "lower_mark_eV": -2.0, "upper_mark_eV": -0.4}, "Cl 3p": {"electrons_per_atom": 5.3, "centre_eV": -6.18, "lower_mark_eV": -6.4, "upper_mark_eV": -6.0}}, "states_at_the_fermi_level_per_eV_per_atom": 0.18, "mean_states_per_eV_per_atom_in_ranges_from_the_fermi_level": {"−1.5 to 0 eV": 0.98, "−0.3 to 0 eV": 0.35, "0 to 0.3 eV": 0.18, "0 to 1.5 eV": 0.45}, "shares_at_the_fermi_level_percent": {"La 5d": 44, "Ge 4p": 41, "La 4f": 10, "Cl 3p": 1, "the rest": 3}, "states_at_the_fermi_level_per_eV_per_atom_of_its_element": {"La 5d": 0.16, "La 4f": 0.038, "Ge 4s": 0.001, "Ge 4p": 0.23, "Cl 3p": 0.01}}, "structure": {"cell": {"a": 4.399, "b": 6.14, "c": 13.204}, "sites": [["La", "2a", 0, 0, 0], ["La", "4i", 0, 0, 0.3242], ["Ge", "4j", 0.5, 0, 0.1624], ["Cl", "2d", 0.5, 0, 0.5]], "relaxed_in": "r²SCAN", "starting_structure": "a calculated one from the Alexandria database"}, "ground_state": {"method": "r²SCAN", "program": "our DFT code", "energy_above_hull_meV_per_atom": 0, "magnetic_order": "none"}, "notes_on_the_results": {"notes": ["Within 1.5 eV of the Fermi level the density of states, per eV and atom and averaged over about 0.1 eV, is highest (1.82) at −0.80 eV. It stays above half of that from −1.13 to −0.48 eV. Within 1.5 eV of the Fermi level it is lowest (0.16) at +0.05 eV."]}, "run_times": {"this_property": ["Our DFT code, r²SCAN single point with density of states (6 atoms, 9×9×9 k-mesh, 16×16×16 k-mesh for the density of states): 41 s on 16 vCPUs (Intel Xeon)."]}}